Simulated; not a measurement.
{"formula": "Cu2ZnSiTeS3", "space_group": "Cm", "property": "surface energy and band edges", "of": {"face": "(1 1 -1)", "terminations": ["half a plane of Zn, with S at 0.80 Å beneath it as cut", "half a plane of Zn, with S at 0.60 Å beneath it as cut"]}, "method": {"name": "r²SCAN on a slab, with HSE06 for the band edges that are marked so", "program": "dft", "known_error": "In our tests on ten faces, ionisation energies were on average 0.4 eV off in HSE06 and 0.8 in r²SCAN, and up to 1.1 and 1.7 too low (MgO), and seven faces' affinities 0.3 and 0.4 eV off on average, and up to 0.9 and 1.2; the surface energy is untested."}, "notes": ["The cut leaves half of one plane on each side, and a face that ends in a whole plane can have very different values.", "The slab's two sides differ, so its energy and stress are their means, and any pair of numbers is in the order of the terminations.", "The slab is bare and stoichiometric. A learned potential (PET-OMat) chose its cut and starting positions, from which r²SCAN relaxed it, with its middle held. A reconstruction may have been missed.", "The values leave out spin–orbit coupling.", "The remaining notes are on the crystal's structure and ground state.", "r²SCAN puts Cu's and Ag's filled d levels too high, so such a compound's gap is typically 0.6 to 1.1 eV too narrow, and can close."], "caution": "Some of these results are doubtful; see the notes after them.", "values": {"mean_surface_energy_J_per_m2": 0.48, "ionisation_energy_eV": [5.16, 4.85], "electron_affinity_eV": [3.99, 3.68], "ionisation_energy_hse06_eV": [5.62, 5.34], "electron_affinity_hse06_eV": [3.77, 3.49], "mean_tensile_surface_stress_averaged_over_directions_N_per_m": -0.2, "outer_atoms_move_out_from_slab_middle_A": [{"Zn": -1.48}, {"Zn": -1.21}]}, "structure": {"cell": {"a": 7.723, "b": 7.565, "c": 6.612, "beta": 124.77}, "sites": [["Cu", "4b", 0, 0.2187, 0], ["Zn", "2a", 0.4912, 0, 0.46], ["Si", "2a", 0.9632, 0, 0.4617], ["Te", "2a", 0.3554, 0, 0.7403], ["S", "2a", 0.8618, 0, 0.7052], ["S", "4b", 0.3581, 0.2681, 0.2246]], "relaxed_in": "r²SCAN", "starting_structure": "a calculated one from the Open Quantum Materials Database", "slab": {"atoms": 80, "thickness_A": 24.1, "surface_cell": {"a": 6.62, "b": 10.24, "gamma": 103.6}}}, "ground_state": {"method": "r²SCAN", "program": "dft", "energy_above_hull_meV_per_atom": 50, "magnetic_order": "none"}, "notes_on_the_results": {"notes": ["Relaxing moves Zn atoms by up to 1.9 Å, so the values are of a face that has rearranged, and may no longer end as it was cut.", "The cut breaks 6.1 Cu–S (2.30 Å), 4.6 Zn–S (2.35 to 2.40 Å) and 1.5 Zn–Te (2.60 Å) bonds per nm², for the two new faces together."]}, "run_times": {"this_property": ["The learned potential PET-OMat, first guess at the structure, which DFT may not use (8 atoms): 8 s on 4 vCPUs (AMD EPYC).", "The learned potential PET-OMat, screening and relaxations of candidate slabs, 4 runs (at most 128 atoms): from 43 s (1 face) to 4.5 min (13 faces) on 16 vCPUs, summing to 8.1 min.", "r²SCAN single point, 13 runs: from 11 s (48 atoms, 4 k-points, cell with vacuum) to 9.8 min (80 atoms, 54 k-points, cell with vacuum) on 16 vCPUs, summing to 31 min.", "r²SCAN single point, 7 runs: from 6 s (8 atoms, 80 k-points) to 1.8 min (48 atoms, 8 k-points, cell with vacuum) on 4 vCPUs, summing to 5.3 min.", "r²SCAN relaxation in a fixed cell, 5 runs (cell with vacuum, 6 steps): from 42 s (48 atoms, 6 k-points) to 2.2 min (80 atoms, 6 k-points) on 16 vCPUs (Intel Xeon), summing to 6.8 min.", "r²SCAN relaxation in a fixed cell (24 atoms, 9 k-points, cell with vacuum, 5 steps): 37 s on 4 vCPUs (AMD EPYC 9R45).", "r²SCAN single point with band energies, 3 runs (cell with vacuum): from 73 s (40 atoms, 12 k-points, bands at 20 k-points) to 5.4 min (80 atoms, 8 k-points, bands at 17 k-points) on 16 vCPUs (Intel Xeon), summing to 10 min.", "r²SCAN single point with band energies, 2 runs (8 atoms, bands at 1 k-point): 17 s (45 k-points) and 25 s (100 k-points) on 4 vCPUs (Intel Xeon).", "HSE06 single point with band energies (8 atoms, 100 k-points, bands at 3 k-points): 32 s on 16 vCPUs (AMD EPYC).", "HSE06 single point, 3 runs (4 k-points, cell with vacuum): from 36 s (24 atoms) to 77 s (48 atoms) on 16 vCPUs, summing to 2.8 min.", "Together these used 16 vCPU-hours.", "These runs were for 4 cuts of its faces together."]}}